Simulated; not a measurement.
{"formula": "Co3GaAl3", "space_group": "R-3m", "property": "dilute substitutional solute", "of": {"solute": "Sn"}, "method": {"name": "r²SCAN supercell, relaxed in a fixed cell and corrected for its strain", "program": "dft", "known_error": "In pure non-magnetic metals, plain r²SCAN missed 22 measured heats of solution by 0.13 eV on average and up to 0.5, 32 changes of volume by 0.6 Å³ and up to 3.8, with transition metals' the worst, and 18 bindings with a vacancy by 0.07 eV and up to 0.2, and all three heats at saturation were 0.3 to 0.7 eV too high; no compound was checked; no magnet was checked in this functional."}, "notes": ["One atom of Sn took the place of one of Co or Ga or Al in an antiferromagnetic supercell of 56 atoms that repeats every 9.8 Å, and the atoms were relaxed in the fixed cell. Each of five unlike sites was calculated.", "The remaining notes are on the crystal's structure and ground state.", "r²SCAN puts the magnetic metals Cr, Fe and Co too low in energy beside many of their compounds, so one that has been made can seem unstable, most of all where that element is among its competing phases.", "r²SCAN can give a metal moments that are too large, or that the real one lacks, and can choose the wrong order."], "caution": "Some of these results are doubtful; see the notes after them.", "structure": {"cell": {"a": 7.969, "c": 4.896}, "sites": [["Co", "9d", 0.5, 0, 0.5], ["Ga", "3a", 0, 0, 0], ["Al", "9e", 0.5, 0, 0]], "relaxed_in": "r²SCAN", "starting_structure": "a calculated one from the Alexandria database"}, "values": {"heat_of_solution_from_its_element_eV": null, "heat_of_solution_at_saturation_eV": null, "change_of_volume_Å3_per_solute_atom": null}, "ground_state": {"method": "r²SCAN", "program": "dft", "energy_above_hull_meV_per_atom": 111, "magnetic_order": "antiferromagnetic", "kind_of_order_is_decided_in_this_method": false}, "notes_on_the_results": {"notes": ["With the Sn on Co, a check fails. It changes the moments of atoms over 5.6 Å away by up to 0.4 μB, so the supercell has left the crystal's magnetic state. So the numbers below are only as calculated, and none counts as a value.", "Its heat of solution on Co is 0.18 eV, counted from grey Sn (space group Fd-3m). By these energies the host lies above a mixture of other phases, and so can't grow in equilibrium. The conditions that those would set stand in for its growth, and of them the one that favours the solute most is taken, with a chemical potential, counted from the element at 0 K, of −0.84 eV for Co, in equilibrium with solid CoAl from the Materials Project and solid Co₂Al₅ from the Materials Project. The heat would be 1.00 eV on Ga, 1.08 eV on Al, 1.08 eV on Al and 3.08 eV on Co, in the growth that favours each. So those differences needn't be site preferences. The Sn prefers the site of Co to that of Ga by 0.82 eV where the host is grown poorest in Co or Ga, and the site of Co to that of Ga by 0.73 eV where it is poorest in Al. None of the compounds of Sn that were calculated would form first in that growth, so the heat at saturation is the same. The higher the heat at saturation, the less dissolves. The host lies 111 meV per atom above its competing phases of other formulas, and is taken as level with them for the chemical potentials, which is a convention: setting them by the host and some of those phases could move a heat by many times that much. r²SCAN puts grey tin about 0.1 eV too low beside the metal, which raises a heat that is counted from it.", "With the Sn on Co, relaxing moves the nearest atoms: 2 Ga by 0.01 to 1.69 Å outwards; 6 Al by between 0.03 Å inwards and 0.11 Å outwards; 4 Co by 0.06 Å outwards on average. That counts only the distance from the site, and the whole move is up to 2.56 Å. The Sn ends 2.18 Å off the site, and as nearest neighbours has 5 Co at 2.48 to 2.66 Å, 4 Al at 2.77 to 2.90 Å and 1 Ga at 2.86 Å. By the cell's stress and the host's bulk modulus, each atom of Sn would swell the crystal by 10.0 Å³, or 78% of a mean atom's volume. For the fixed cell's strain, 0.04 eV has been taken off its energy there. For a large misfit, larger cells changed the heats by up to 0.2 eV in our three tests, and may change them by more. The Sn itself has next to no moment. The cell has a net moment of 2.22 μB.", "On Ga the Sn would change the volume by +7.7 Å³, and has 6 Co at 2.49 Å and 6 Al at 2.84 to 2.90 Å. On Al it would change the volume by +7.8 Å³, and has 6 Co at 2.49 Å, 4 Al at 2.85 to 2.90 Å and 2 Ga at 2.91 Å. On Al it would change the volume by +7.8 Å³, and has 6 Co at 2.49 Å, 2 Ga at 2.86 Å and 4 Al at 2.90 Å.", "With the Sn on Co, a check fails. It changes the moments of atoms over 5.6 Å away by up to 0.4 μB, so the supercell has left the crystal's magnetic state. That bears only on a much dearer site's figure.", "No site between the atoms was calculated. Each cell was relaxed again after the Sn had been pushed 0.3 Å off its place, so that no symmetry could hold it. That lowered the cell's energy by 3.03 eV for the lone Sn on Co, and the results above are for that form. A lower form may still have been missed. Zero-point motion and the entropy of vibrations are left out.", "The remaining notes are on the crystal's structure and ground state.", "The magnetic order is undecided, since the lowest states are too close to rank with confidence.", "In its magnetic order, a distortion strains the crystal by up to 1.2%, which is averaged out in the structure that is given."]}, "run_times": {"this_property": ["Choice of a supercell: 2 s on 16 vCPUs (AMD EPYC).", "r²SCAN single point, 9 runs (spin-polarised): from 41 s (14 atoms, 768 k-points) to 13 min (56 atoms, 192 k-points) on 16 vCPUs, summing to 52 min.", "r²SCAN relaxation in a fixed cell, 16 runs (56 atoms, 3×3×3 k-mesh, spin-polarised): from 53 s (4 steps) to 22 min (20 steps) on 16 vCPUs, summing to 87 min.", "Together these used 37 vCPU-hours.", "Its runs, timed or not, include those on the perfect crystal, but not any shared ones behind its elements' energies and its competing phases."]}}